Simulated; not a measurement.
{"title": "Diffusion of Be through hexagonal MoC, by C vacancies", "series": ["Be in conducting carbides, on a non-metal's site", "Guests in hexagonal MoC, on the C site"], "method": "Plane-wave PAW DFT in our DFT code, in a neutral periodic cell of the ideal crystal, of fixed size, at 0 K, with no zero-point energy or spin–orbit coupling. The learned potential PET-OMat-S 1.0 proposed starting structures, and gives none of the values. r²SCAN relaxed them with quicker settings: a 2×2×2 k-mesh, a smearing of 0.2 eV, coarser grids, larger cores for a host's late metals, and plane waves that fade out around 390 eV. r²SCAN's energies are single points at those structures, on a 6×6×6 mesh (interpolated from a coarser one) with that cutoff at 450 eV and a search for lower electronic and magnetic states, and are extrapolated from a smearing of 0.1 eV to none. PBEsol, RPBE and optB86b-vdW gave single points on the coarse mesh, with spin only where r²SCAN has moments and with those structures stretched to each one's own lattice, and take r²SCAN's correction for the mesh.", "search": "The potential found 22 forms and tried 123 paths between them. r²SCAN then made 20 relaxations, screened the saddles that could matter by single points, and made 17 climbing-image elastic bands, from bent starts. No saddle's vibrations were calculated. The search allows one vacancy, within 5.1 Å of the guest, and at most one host atom on a wrong site, so it leaves out clusters of vacancies. This is diffusion through the perfect lattice, while in a real film grain boundaries are often much faster.", "definitions": "The migration barrier is the highest saddle of the lowest path found on which the guest can travel without end, over the defect's lowest form. The pair has to travel as a whole, so the vacancy must also get round the guest, or leave it and come back. A binding energy is positive where the two attract. The activation energies are the highest saddle over the lone guest on its site, with and without the cost of making the vacancy, and hold at low temperature while few guests are paired. But where a vacancy costs less than the binding energy, most guests on these sites are paired in equilibrium, so the one with equilibrium vacancies counts from the pair, and equals the migration barrier. Clusters aren't allowed for. A guest that prefers another sort of site has to pay that difference too. A removed host atom goes to a reservoir at either of two limits. Each is where the host meets that pure element (body-centred cubic Mo; diamond) or, if that comes first, where the other element's vacancies cost nothing. Each method has its own limits, which are named as in r²SCAN. These are outer bounds, which ignore antisites, the host's other compounds and any that the guest would form. A relaxation volume is by how much the defect would swell the crystal at a fixed shape (which the bulk modulus also assumes), and directions are on the conventional cell's three axes.", "known_errors": "Against measurements, the main method's activation energies with equilibrium vacancies, taken at a pure element's chemical potential or midway between the two and not at these records' narrower limits, were 51% off on average (2.25 eV, and at worst 101% too high, for Mo in MoSi₂) for 10 cases in TiC, ZrC, NbC, NiAl, MoSi₂, TiSi₂, CoSi₂ and TiN, and 9 were too high. That misses our mark for the values. The other functionals erred alike. The cell's size and the search's limits explain a part. The rest, which wasn't tested, is probably that real samples are off stoichiometry, and diffuse by clusters of defects or along boundaries. So diffusion in a real film may be many decades faster. The barrier wasn't checked apart from the other terms. In tests, a final mesh 1.6 times as dense moved 9 barriers by 0.01 eV on average (0.4% of their size, and 0.03 eV at most), and 21 vacancies' formation energies by 0.03 eV on average (1.4% of their size, and 0.13 eV at most). Cells of twice the size moved 14 barriers by 0.09 eV on average (3.0% of their size, and 0.39 eV at most), and 12 vacancies' formation energies by 0.07 eV on average (2.3% of their size, and 0.29 eV at most). VASP in our DFT code's place moved 7 barriers by 0.01 eV on average (0.3% of their size, and 0.02 eV at most), and 4 vacancies' formation energies by 0.01 eV on average (0.3% of their size, and 0.02 eV at most). The search can miss a lower path or form. Of 53 routes that a test searched again, twice as hard and with other potentials, 4 ended with a saddle or a resting form over 0.1 eV lower, and 2 with one that much higher, by up to 23% of the barrier. Binding energies are less sure in proportion. The denser mesh moved 7 of them by 0.03 eV on average (9% of their size, and 0.06 eV at most), and the larger cells moved 10 by 0.04 eV (10%, and 0.14 eV at most).", "host": {"name": "hexagonal MoC", "structure": "WC type", "space_group": "P-6m2 (187)", "r²SCAN lattice constants, Å": [2.912, 2.912, 2.817], "r²SCAN bulk modulus, GPa": 365, "supercell": "128 sites, at least 11.27 Å from their images", "formation energy, eV per atom": {"r²SCAN": -0.21, "PBEsol": -0.23, "RPBE": -0.18, "optB86b-vdW": -0.23}, "r²SCAN mean Bader charges, e": {"Mo": 1.34, "C": -1.34}, "r²SCAN chemical potentials, in eV from the pure elements'": {"Mo-rich": {"Mo": 0.0, "C": -0.43}, "C-rich": {"Mo": -0.43, "C": 0.0}}}, "values": {"migration barrier, eV": {"r²SCAN": 2.53, "PBEsol": 2.29, "RPBE": 2.21, "optB86b-vdW": 2.28}, "vacancy's formation energy, eV": {"against pure C": {"r²SCAN": 2.1, "PBEsol": 2.12, "RPBE": 1.87, "optB86b-vdW": 2.12}, "Mo-rich": {"r²SCAN": 1.68, "PBEsol": 1.67, "RPBE": 1.5, "optB86b-vdW": 1.67}, "C-rich": {"r²SCAN": 2.1, "PBEsol": 2.12, "RPBE": 1.87, "optB86b-vdW": 2.12}}, "activation energy with equilibrium vacancies, eV": {"Mo-rich": {"r²SCAN": 3.76, "PBEsol": 3.59, "RPBE": 3.33, "optB86b-vdW": 3.62}, "C-rich": {"r²SCAN": 4.19, "PBEsol": 4.04, "RPBE": 3.7, "optB86b-vdW": 4.07}}, "binding energy of the lowest pair, eV": {"r²SCAN": 0.45, "PBEsol": 0.37, "RPBE": 0.38, "optB86b-vdW": 0.33}, "activation energy at a fixed concentration of vacancies, eV": {"r²SCAN": 2.09, "PBEsol": 1.92, "RPBE": 1.83, "optB86b-vdW": 1.95}, "r²SCAN binding energy of a pair 5.04 Å apart, partly with the quicker settings, eV": -0.05, "the path's highest hop that moves the guest": {"in which": "the guest moves 1.65 Å", "its top over the lowest pair, eV": {"r²SCAN": 0.9, "PBEsol": 0.81, "RPBE": 0.82, "optB86b-vdW": 0.79}}, "directions": "That barrier is for travel within the (0 0 1) plane or any equivalent. A vacancy that goes further than 5.1 Å from the guest wasn't tried, and might open more directions at that barrier.", "migration barrier in all three dimensions (an upper bound), eV": {"r²SCAN": 4.26, "PBEsol": 4.42, "RPBE": 4.02, "optB86b-vdW": 4.25}, "agreement": "r²SCAN, PBEsol, RPBE and optB86b-vdW put the migration barrier from 2.21 to 2.53 eV, a spread of 13% of r²SCAN's value."}, "rates": {"about": "Each is log₁₀ of a rate in s⁻¹, as ν exp(−E/kT) with that functional's energy. ν is 18 THz, the frequency in a sine-shaped well of the limiting hop's r²SCAN height, length and mass. That leaves out the entropy and the number of equivalent hops, which can add two or more decades, and an error of 0.1 eV is 0.75 decades at 400 °C.", "one pair's passages over the highest saddle": {"100 °C": {"r²SCAN": -20.9, "PBEsol": -17.7, "RPBE": -16.6, "optB86b-vdW": -17.5}, "400 °C": {"r²SCAN": -5.7, "PBEsol": -3.9, "RPBE": -3.3, "optB86b-vdW": -3.8}, "800 °C": {"r²SCAN": 1.4, "PBEsol": 2.5, "RPBE": 2.9, "optB86b-vdW": 2.6}}}, "the lowest form, in r²SCAN": {"form": "The guest lies off the sites, 1.6 Å from the nearest. Empty sites: C (1.6 Å from the guest), C (4.3 Å from the guest).", "guest's nearest atoms' distances, Å": {"C": [1.73, 1.73], "Mo": [2.22, 2.24]}, "guest's Bader charge, e": 1.28, "guest's Bader volume, Å³": 2.6, "guest's moment, μB": 0.0, "relaxation volume, Å³": 3.9, "atoms around the guest (x y z from it, Å)": "C -0.08 -1.73 0.01; C -1.52 0.83 0.01; Mo 1.41 -0.91 -1.45; Mo 1.41 -0.92 1.47; Mo -0.07 1.72 -1.46; Mo -0.07 1.72 1.47; Mo -1.57 -0.88 -1.43; Mo -1.56 -0.88 1.45; C 1.40 0.80 -2.79; C 1.39 0.82 2.81; C 2.82 -1.69 0.00; C -0.06 -1.72 -2.82; C -1.54 0.83 -2.82; C -0.07 -1.72 2.84; C -0.07 3.33 0.01; C -1.54 0.83 2.84; C -2.99 -1.70 0.01"}, "the highest saddle, in r²SCAN": {"on a hop in which": "an atom of C moves 1.66 Å", "that atom's nearest atoms' distances, Å": {"C": [1.88], "Mo": [2.06, 2.06, 2.17, 2.17, 2.42, 2.42]}, "guest's nearest atoms' distances, Å": {"Mo": [2.21, 2.21, 2.27, 2.27, 2.31, 2.31], "C": [2.83, 2.83, 2.87]}, "guest's Bader charge, e": 1.24, "guest's Bader volume, Å³": 2.8, "guest's moment, μB": 0.0, "relaxation volume, Å³": 5.5, "atoms around the guest (x y z from it, Å)": "Mo -0.03 -1.65 -1.47; Mo -0.03 -1.65 1.47; Mo 1.46 0.98 -1.44; Mo 1.46 0.98 1.44; Mo -1.53 0.97 -1.44; Mo -1.53 0.97 1.44; C -0.04 0.13 2.83; C -0.04 0.13 -2.83; C 2.87 0.12 0.00; C -2.94 0.11 0.00; C 1.43 2.62 0.00; C -1.51 2.62 0.00; C -0.25 -3.08 0.00"}, "path": {"about": "Energies here are r²SCAN's with the quicker settings, over form A, which is the lowest with the final ones. These hops can be repeated without end, and each round advances the guest by 2.52 Å along [2 1 0] on average.", "forms": {"A": {"energy, eV": 0.0, "form": "The guest lies off the sites, 1.6 Å from the nearest. Empty sites: C (1.6 Å from the guest), C (4.3 Å from the guest)."}, "B": {"energy, eV": 0.1, "form": "The guest lies off the sites, 1.59 Å from the nearest. Empty sites: C (1.6 Å from the guest), C (4.4 Å from the guest)."}, "C": {"energy, eV": 0.31, "form": "The guest is on a site of C, 0.06 Å from its centre. Empty site: C (2.9 Å from the guest)."}, "D": {"energy, eV": 2.51, "form": "The guest is on a site of C, 0.19 Å from its centre. Empty or shared sites: C (2.8 Å from the guest), C (2.8 Å from the guest). An atom of C (3.2 Å from the guest) lies off the sites, 1.56 Å from an atom of C."}, "E": {"energy, eV": 0.22, "form": "The guest lies off the sites, 1.65 Å from the nearest. Empty sites: C (1.6 Å from the guest), C (1.6 Å from the guest)."}, "F": {"energy, eV": 0.17, "form": "The guest lies off the sites, 1.6 Å from the nearest. Empty sites: C (1.6 Å from the guest), C (3.3 Å from the guest)."}, "G": {"energy, eV": 1.29, "form": "The guest lies off the sites, 1.61 Å from the nearest. Empty or shared sites: C (1.6 Å from the guest), C (3.3 Å from the guest), C (4.4 Å from the guest). An atom of C (2.9 Å from the guest) lies off the sites, 2.17 Å from an atom of Mo."}}, "hops": [{"from": "B", "to": "C", "in which": "the guest moves 1.65 Å", "top, eV": 0.91}, {"from": "C", "to": "D", "in which": "an atom of C moves 1.66 Å", "top, eV": 2.64}, {"from": "D", "to": "C", "in which": "an atom of C moves 1.66 Å", "top, eV": 2.64}, {"from": "C", "to": "E", "in which": "the guest moves 1.59 Å", "top, eV": 0.8}, {"from": "E", "to": "C", "in which": "the guest moves 1.59 Å", "top, eV": 0.8}, {"from": "C", "to": "F", "in which": "the guest moves 1.58 Å", "top, eV": 0.85}, {"from": "F", "to": "G", "in which": "an atom of C moves 1.62 Å", "top, eV": 1.52}, {"from": "G", "to": "B", "in which": "an atom of C moves 1.68 Å", "top, eV": 1.73}]}, "run_times": ["r²SCAN relaxation of the perfect supercell, in our DFT code (128 atoms): 54 s on 16 vCPUs (AMD EPYC).", "r²SCAN single points at the full cutoff, on the fine mesh with a search for lower electronic states, and on the coarse mesh, in our DFT code, 2 runs (127 to 128 atoms): 450 to 509 s each on 16 vCPUs (AMD EPYC).", "single points in PBEsol, RPBE, optB86b-vdW, in our DFT code, 2 runs (127 to 128 atoms): 96 to 125 s each on 8 vCPUs (AMD EPYC).", "relaxations of a reference crystal or molecule in each functional, in our DFT code, 8 runs (1 to 8 atoms): 5 to 18 s each on 8 vCPUs (AMD EPYC, Intel Xeon).", "a search for forms and paths with the learned potential PET-OMat-S 1.0, which only proposes structures (127 atoms): 2,202 s on 8 vCPUs (AMD EPYC).", "a stretch of the search for the lowest path, which is many r²SCAN relaxations and elastic bands, in our DFT code (127 atoms): 320 s on one H100.", "r²SCAN single points at the full cutoff, on the fine mesh with a search for lower electronic states, and on the coarse mesh, in our DFT code, 8 runs (127 to 128 atoms): 29 to 42 s each on one H100.", "single points in PBEsol, RPBE, optB86b-vdW, in our DFT code, 2 runs (127 to 128 atoms): 11 to 72 s each on one H100.", "a search for single sites' forms with the learned potential PET-OMat-S 1.0, which only proposes structures, 2 runs (127 to 128 atoms): 64 to 516 s each on 4 vCPUs (AMD EPYC).", "r²SCAN relaxations of one site, in our DFT code, 2 runs (127 to 128 atoms): 56 to 96 s each on 8 vCPUs (AMD EPYC, AMD EPYC 9755)."]}